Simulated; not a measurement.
{"formula": "Sc8Ga2Bi", "space_group": "C2/m", "property": "orbital make-up of the electronic states", "method": {"name": "r²SCAN, with Löwdin's projections of the states", "program": "our DFT code", "known_error": "In our tests on 61 crystals, our DFT code and VASP agreed within 0.05 eV on a centre and 1 point on a share nine times in ten, but another choice of orbitals often changes a share by 10 to 60% of itself, and typically moves a centre by 0.1 eV, or by 0.3 for an early metal's d and 0.7 for a metal's p."}, "notes": ["Our DFT code projects the states on free atoms' orbitals, made orthogonal by Löwdin's method, and our own script averages over energy, so counts and shares are approximate.", "A shell's centre is the mean energy of the middle 80% of its filled states, over all its element's atoms, and its marks are the means around their 10% and 90% points. Its count includes its share of the bonds, so a formally empty shell has one too.", "Energies are from the Fermi level, and states are counted down to −17 eV. A shell may have gaps between its marks, so its centre is a mean and needn't be a level. Weight in a distant band can pull a mark far out, and the centre too.", "Densities of states are of both spins, and are converged to about 5%, except beside narrow peaks and in dips. Those at the Fermi level are averaged over about 0.1 eV, so beside a steep edge they take in its tail.", "The rest of the states lies in shells that aren't named, such as most elements' outer s, or in no orbital, as between the atoms. Most metals' empty p shells aren't projected on, so their neighbours' counts and shares take in part of that weight.", "The d shell of Sc is wide enough to take in part of the neighbours' states, so its weight in the filled states and at the Fermi level can be too high.", "These states are calculated without spin–orbit coupling, which would split Bi 6p."], "caution": "The crystal's structure or ground state is in some doubt; see the notes after the results.", "values": {"filled_shells": {"Sc 3d": {"electrons_per_atom": 1.9, "centre_eV": -1.19, "lower_mark_eV": -3.7, "upper_mark_eV": -0.2}, "Ga 4s": {"electrons_per_atom": 1.3, "centre_eV": -6.55, "lower_mark_eV": -7.4, "upper_mark_eV": -4.1}, "Ga 4p": {"electrons_per_atom": 2.8, "centre_eV": -2.0, "lower_mark_eV": -3.7, "upper_mark_eV": -0.7}, "Bi 6s": {"electrons_per_atom": 1.7, "centre_eV": -11.61, "lower_mark_eV": -11.8, "upper_mark_eV": -10.1}, "Bi 6p": {"electrons_per_atom": 3.9, "centre_eV": -3.36, "lower_mark_eV": -4.4, "upper_mark_eV": -1.7}}, "states_at_the_fermi_level_per_eV_per_atom": 0.75, "mean_states_per_eV_per_atom_in_ranges_from_the_fermi_level": {"−1.5 to 0 eV": 0.84, "−0.3 to 0 eV": 0.81, "0 to 0.3 eV": 0.86, "0 to 1.5 eV": 1.13}, "shares_at_the_fermi_level_percent": {"Sc 3d": 83, "Ga 4p": 6, "Bi 6p": 2, "the rest": 9}, "states_at_the_fermi_level_per_eV_per_atom_of_its_element": {"Sc 3d": 0.86, "Ga 4s": 0.015, "Ga 4p": 0.24, "Bi 6s": 0.019, "Bi 6p": 0.13}}, "structure": {"cell": {"a": 15.788, "b": 4.516, "c": 7.537, "beta": 114.61}, "sites": [["Sc", "4i", 0.0996, 0, 0.4669], ["Sc", "4i", 0.1816, 0, 0.9304], ["Sc", "4i", 0.3317, 0, 0.753], ["Sc", "4i", 0.4559, 0, 0.2651], ["Ga", "4i", 0.2916, 0, 0.3347], ["Bi", "2a", 0, 0, 0]], "relaxed_in": "r²SCAN", "starting_structure": "a calculated one from the Alexandria database"}, "ground_state": {"method": "r²SCAN", "program": "our DFT code", "energy_above_hull_meV_per_atom": 76, "magnetic_order": "antiferromagnetic", "kind_of_order_is_decided_in_this_method": false}, "notes_on_the_results": {"notes": ["Within 1.5 eV of the Fermi level the density of states, per eV and atom and averaged over about 0.1 eV, is highest (1.28) at +1.05 eV. Within 1.5 eV of the Fermi level it is lowest (0.62) at −1.10 eV.", "The remaining notes are on the crystal's structure and ground state.", "The magnetic order is undecided, since the lowest states are too close to rank with confidence. DFT often gives a metal weak moments that the real one lacks, so this one's may not be real."]}, "run_times": {"this_property": ["Our DFT code, r²SCAN single point with density of states (22 atoms, 8×8×8 k-mesh, 15×15×15 k-mesh for the density of states, spin-polarised): 8.5 min on 16 vCPUs (AMD EPYC)."]}}